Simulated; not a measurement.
{"formula": "SiAsS3", "space_group": "C2/m", "property": "relaxed structure and formation energy", "method": {"name": "r²SCAN+rVV10", "program": "dft", "known_error": "On crystals of molecules or chains in our tests, it missed measured formation enthalpies by 0.07 eV per atom and volumes by 3% on average. Its competing phases and elements may have used any of our builds. Put on one zero, their energies agreed within 0.13 meV per atom in nine of ten, but about one magnetic run in fifty ended in another state."}, "notes": ["The hull is built from a list of measured and predicted phases of these elements, in the same method. Most of those were relaxed by a learned potential and then loosely by DFT, which in a few left the potential's cell as it was.", "A label such as S1 counts that element's sites, in the structure's order.", "Our list of phases has no other structure of this formula, so none was compared.", "The gap in r²SCAN+rVV10 is typically 20 to 30% too narrow, by our tests."], "values": {"formation_energy_eV_per_atom": -0.42, "energy_above_hull_meV_per_atom": 97, "cohesive_energy_eV_per_atom": 3.84, "band_gap_eV": 1.93, "gap_is_direct": false, "least_direct_gap_eV": 1.96, "density_g_per_cm3": 2.97, "volume_Å3_per_atom": 22.3, "magnetic_order": "none", "dimensions_of_bonding": 1, "is_polar": false, "nearest_neighbours_Å": {"Si–S": 2.12, "As–S": 2.54}, "neighbours": {"Si": "4 S (2 at 2.12 and 2 at 2.17 Å) [SiS₄ tetrahedron]", "As": "4 S (2 at 2.54 and 2 at 2.57 Å) and 1 As at 2.70 Å", "S1": "1 Si at 2.12 Å and 2 As at 2.54 Å", "S2": "1 Si at 2.12 Å and 2 As at 2.57 Å", "S3": "2 Si at 2.17 Å (105° apart)"}, "shortest_distances_of_other_pairs_Å": {"Si–Si": 3.46}, "lowest_mixture_of_other_formulas": [{"formula": "SiS2", "space_group": "P2_1/c", "share_of_atoms": 0.6, "formation_energy_eV_per_atom": -0.753, "structure_is_from": "the Materials Project"}, {"formula": "As4S4", "space_group": "P2_1/c", "share_of_atoms": 0.4, "formation_energy_eV_per_atom": -0.163, "structure_is_from": "the Materials Project"}], "energy_above_that_mixture_meV_per_atom": 97}, "structure": {"cell": {"a": 13.518, "b": 3.459, "c": 9.608, "beta": 96.92}, "sites": [["Si", "4i", 0.0934, 0, 0.3086], ["As", "4i", 0.4088, 0, 0.0438], ["S", "4i", 0.0616, 0, 0.7626], ["S", "4i", 0.1726, 0, 0.1316], ["S", "4i", 0.3669, 0, 0.5594]], "relaxed_in": "r²SCAN+rVV10", "before_relaxation": {"source": "a calculated one from the Alexandria database", "space_group": "C2/m", "cell": {"a": 14.722, "b": 3.48, "c": 10.443, "beta": 95.68}, "sites": [["Si", "4i", 0.0922, 0, 0.2797], ["As", "4i", 0.4168, 0, 0.0463], ["S", "4i", 0.0514, 0, 0.7749], ["S", "4i", 0.1612, 0, 0.1094], ["S", "4i", 0.368, 0, 0.6002]]}}, "notes_on_the_results": {"notes": ["DFT reaches this structure both by itself and after a learned potential has taken the relaxation's first steps. No distortion of lower symmetry was looked for, except any that an order of spins or orbitals brings, so the crystal may be unstable against one.", "Through its 4 S, Si shares corners with 2 Si (Si–S–Si 105°) and 4 As. Through its 4 S, As shares edges with 2 As, and corners with 4 Si.", "The strongest bonds, judged by their lengths, form chains, and the shortest contact between those is As–S at 3.40 Å.", "The formation energy is relative to diamond Si, grey As and orthorhombic S₈.", "The SiS₂ in the mixture lies 7 meV per atom below a measured form, which is in space group Ibam (COD 1010272).", "No moments survive from a start with parallel spins.", "The band gap is indirect, from a point near k = (0.02, 0.09, −0.49) to the zone-boundary point k = (0, 0, 0.5). At their nearest, the two edges' k-points lie 0.16 Å⁻¹ apart. The least direct gap lies at a point near k = (0.01, 0.08, 0.49). Here k is in the reciprocal axes of the conventional cell."]}, "run_times": {"relaxation_and_ground_state": ["The learned potential PET-MAD, first guess at the structure, which DFT may not use (10 atoms): 13 s on 4 vCPUs (AMD EPYC).", "r²SCAN+rVV10 single point, 2 runs (10 atoms, 40 k-points, spin-polarised): 6 to 11 s each on 4 vCPUs.", "r²SCAN+rVV10 relaxation, 2 runs (10 atoms): 7 s (180 k-points, 2 steps) and 10 s (40 k-points, 10 steps) on 16 vCPUs (AMD EPYC).", "r²SCAN+rVV10 relaxation, 2 runs (10 atoms): 8 s (36 k-points, 5 steps) and 11 s (24 k-points, 7 steps) on 4 vCPUs (AMD EPYC).", "r²SCAN+rVV10 single point with band energies, 2 runs (10 atoms, 60 k-points): 6 s (bands at 89 k-points) and 6 s (bands at 59 k-points) on 16 vCPUs (AMD EPYC).", "r²SCAN+rVV10 single point with band energies, 2 runs (10 atoms, 60 k-points): 9 s (bands at 30 k-points) and 12 s (bands at 46 k-points) on 4 vCPUs.", "Together these used 12 vCPU-minutes."]}}